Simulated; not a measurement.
{"formula": "CaWO4", "space_group": "I4_1/a", "property": "the optical frequencies, with the atoms that move in each", "method": {"name": "lattice dynamics at Γ, starting from the crystal as relaxed in PBEsol", "program": "our DFT code", "run_in": "PBEsol", "as_run": ["Our DFT code calculated the vibrations at Γ by perturbation theory in PBEsol, for the relaxed crystal."], "in_general": "The harmonic frequencies at the zone centre of the primitive cell are calculated in the ground state's own method and magnetic order, for a metal or an insulator. They leave out the longitudinal shift, anharmonicity and the rest of the zone, so they can't show that a crystal is stable. Against 15 or more crystals' measurements, r²SCAN's and HSE06's highest frequency was typically 2 or 3% off, more if soft. Our DFT code gives the force constants, or VASP the forces on displaced atoms, from which our own scripts take them. The scripts impose the crystal's symmetry and the acoustic sum rule, and find the modes."}, "notes": ["Our DFT code calculated the vibrations at Γ by perturbation theory in PBEsol, for the relaxed crystal."], "values": {"lowest_optical_vibration_at_Γ_in_cm⁻¹": 77, "highest_vibration_at_Γ_without_the_longitudinal_shift_in_cm⁻¹": 906}, "structure": {"origin_choice": 2, "cell": {"a": 5.223, "c": 11.254}, "sites": [["Ca", "4a", 0, 0.25, 0.125], ["W", "4b", 0, 0.25, 0.625], ["O", "16f", 0.1559, 0.0084, 0.712]], "relaxed_in": "PBEsol", "starting_structure": "a measured one from the Crystallography Open Database"}, "notes_on_the_results": {"notes": ["Optical vibrations at Γ in cm⁻¹, each with the element that has the largest share of its kinetic energy: 77 (84% W), 115 (×2, 81% W), 134 (×2, 94% O), 170 (56% Ca), 190 (×2, 94% Ca), 195 (×2, 83% Ca), 210 (100% O), 217 (94% Ca), 228 (70% O), 259 (100% O), 272 (×2, 93% O), 296 (×2, 90% O), 322 (100% O), 323 (95% O), 390 (97% O), 395 (×2, 97% O), 423 (97% O), 432 (100% O), 772 (91% O), 781 (×2, 87% O), 788 (×2, 89% O), 824 (87% O), 899 (100% O), 906 (100% O). In a polar crystal these are the transverse frequencies.", "Each element's frequency in cm⁻¹, if one of its atoms moved in every primitive cell, all in step, with the other atoms held, as a root mean square over sites and directions: Ca 196, W 291 and O 518. The root mean square of all the frequencies at Γ, with the three acoustic ones as zero, is 447 cm⁻¹."]}, "run_times": {"this_calculation": ["Our DFT code, PBEsol DFPT Γ-point phonons with their ground state (12 atoms, 75 k-points): 74 s on 16 vCPUs (Intel Xeon)."]}}